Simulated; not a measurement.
{"title": "The residual resistivity of WSi2 (C11b) with W on sites of Si, 3.2 for each 100 of all its sites, which is 5% of its Si sites", "composition, at.%": {"W": 36.5, "Si": 63.5}, "the perfect crystal": "WSi2 (C11b), I4/mmm (139)", "series": ["The residual resistivity of WSi2 (C11b) with W on sites of Si", "The residual resistivity of WSi2 (C11b) with defects, about 3 for each 100 of all the crystal's sites", "The residual resistivity of silicides with the other element on sites of Si, about 3 for each 100 of all the crystal's sites"], "method": "The Kubo–Greenwood formula, summed by our own script on the levels and velocities of plane-wave PAW DFT in VASP 6.6.1, in r²SCAN, PBEsol and LDA, all on structures that PBEsol relaxed at 400 eV on 2×2×2 k-points. Each method has one self-consistent run on each cell, on 8 other inequivalent k-points, at 400 eV, with a Gaussian smearing of 0.1 eV and the PBE PAW datasets Si and W. The runs have no spin, and no moments were tried. A periodic cell conducts perfectly by itself, so each one's conductivity, as a mean over directions, was summed with an added scattering rate η of 0.1 to 0.5 eV (a Lorentzian's half width), and fitted to 1/(ρ + aη) + cη. The result is the cells' mean ρ, and the extrapolation is our own. The atoms are at rest, so it leaves out phonons, as well as grain boundaries, surfaces, spin–orbit coupling and localisation beyond the cell.", "structures found by": "Three supercells of different shapes each had 63 W and 126 Si sites. In each, 6 random Si atoms were replaced by W. Each cell was shaken and relaxed on the learned potential PET-MAD, and PBEsol then relaxed its atoms and its cell. The disorder is frozen in, and wasn't annealed. We didn't calculate whether the crystal would hold so much, or would hold it in this form, so a real film may instead have other defects, clusters or a second phase.", "our tests": "We compared about 680 of our results with about 3 defects for each 100 sites, in PBEsol, with the dilute limit by another method and program, which they needn't match exactly. In hosts with ample carriers, about 530 defects with no spin gave a median of 0.99 times that limit, with four fifths between 0.78 and 1.22 times, and all between 0.3 and 2.5. Another 70 weak scatterers, whose limit is under 5 µΩ·cm, gave 0.8 to 2.3 times, and 34 that were run with spin 0.2 to 1.9. In semimetals and other hosts with few carriers, 46 gave 0.1 to 3.3 times. That leaves out the cases that we call unresolved and ten whose guests lay in another place, and no larger amount was compared. The functionals share these errors, so their spread is no bound on them.", "lab check": "This method narrowly passed its lab check on crystals. r²SCAN (or PBEsol, for three with moments) was off by a factor of 1.32 on average, where our limit for passing is 1.35, against the measured residual resistivities of 21 crystals with 2 to 26% of vacancies or solutes. It gave 0.6 to 1.3 times the measured value, but 3.5 times for one nitride whose perfect crystal is unstable. It put in the right order all ten pairs that differ only in amount, and whose measured values differ by over 20%. None had interstitials or exchanged atoms, and none was of NiAl, TiN, Ru, Mo, Rh or Ir.", "doubts": ["Spin–orbit coupling, which these values lack, raised the resistivity of a lone defect of their sort by 29% in our other runs.", "Some of these results are doubtful; see the notes after them."], "results": {"r²SCAN": {"the residual resistivity, in µΩ·cm": 296, "the same from each cell alone, µΩ·cm": [307, 328, 251], "the same from η of 0.2 to 0.6 eV, µΩ·cm": 311, "the same for the perfect crystal, which should give zero, µΩ·cm": 1.3, "states at the Fermi level, per eV and atom": 0.2, "the perfect crystal's states there": 0.069}, "PBEsol": {"the residual resistivity, in µΩ·cm": 276, "the same from each cell alone, µΩ·cm": [266, 305, 258], "the same from η of 0.2 to 0.6 eV, µΩ·cm": 287, "the same for the perfect crystal, which should give zero, µΩ·cm": 1.2, "states at the Fermi level, per eV and atom": 0.23, "the perfect crystal's states there": 0.073}, "LDA": {"the residual resistivity, in µΩ·cm": 272, "the same from each cell alone, µΩ·cm": [259, 302, 256], "the same from η of 0.2 to 0.6 eV, µΩ·cm": 282, "the same for the perfect crystal, which should give zero, µΩ·cm": 1.2, "states at the Fermi level, per eV and atom": 0.23, "the perfect crystal's states there": 0.074}}, "the methods' range, as % of their mean": 9, "the resistivity over the number of defects for each 100 of all the sites, µΩ·cm": {"r²SCAN": 93, "PBEsol": 87, "LDA": 86}, "each element's rough share of the states at the Fermi level within the atoms' spheres, in r²SCAN, %": {"W": 83, "Si": 17}, "the relaxed cells, in PBEsol": {"density, g/cm³": 10.4, "the perfect crystal's density, g/cm³": 9.95, "swelling over the perfect crystal with as many sites, % by volume (unsure by 0.5 points or more)": 1.6, "the largest principal strain of any cell against the perfect crystal, at equal volumes, % (unsure by up to 2 points)": 0.6, "rms move of the atoms from their sites, Å": 0.08, "shortest and typical distance from an atom of the first element to the nearest of the second, Å": {"W–W": [2.41, 3.1], "W–Si": [2.45, 2.59], "Si–Si": [2.51, 2.6]}}, "the first cell": {"vectors, Å": [[-11.269, 4.813, 3.921], [6.449, 9.61, 7.891], [1.585, 8.012, -11.82]], "atoms, Å": [["Si", 1.61, 8.02, -9.17], ["Si", 1.6, 8.01, -6.58], ["Si", -1.62, 11.21, -9.19], ["Si", -1.6, 11.24, -6.6], ["Si", -1.63, 4.8, -1.32], ["Si", -1.61, 4.79, 1.3], ["Si", -0.01, 6.4, -5.26], ["Si", 0.0, 6.38, -2.66], ["Si", 1.59, 11.23, -9.18], ["Si", 1.6, 11.24, -6.58], ["Si", 1.59, 4.81, -1.33], ["Si", 1.64, 4.82, 1.31], ["Si", -6.46, 12.84, -5.24], ["Si", -6.48, 12.86, -2.64], ["Si", -6.43, 6.42, 2.64], ["Si", -6.43, 6.44, 5.25], ["Si", -4.83, 8.0, -1.32], ["Si", -4.83, 8.02, 1.3], ["Si", -3.23, 9.61, -2.62], ["Si", -3.24, 12.83, -5.26], ["Si", -3.24, 12.84, -2.62], ["Si", -3.23, 6.41, 2.63], ["Si", -3.23, 6.42, 5.25], ["Si", -1.63, 8.0, -1.32], ["Si", -1.64, 8.01, 1.28], ["Si", -0.02, 9.61, -5.27], ["Si", -0.01, 9.63, -2.65], ["Si", -0.02, 12.82, -5.24], ["Si", -0.01, 12.83, -2.63], ["Si", -0.06, 6.39, 2.6], ["Si", 1.53, 14.38, -6.55], ["Si", 1.54, 8.05, -1.36], ["Si", 1.48, 8.04, 1.25], ["Si", 3.2, 9.64, -5.25], ["Si", 3.19, 9.63, -2.67], ["Si", 3.26, 12.91, -5.28], ["Si", 3.2, 12.83, -2.65], ["Si", 3.19, 6.52, 2.7], ["Si", -8.07, 11.22, -1.33], ["Si", -8.08, 11.23, 1.25], ["Si", -6.43, 16.05, -5.23], ["Si", -6.46, 16.07, -2.65], ["Si", -6.47, 9.59, 2.6], ["Si", -4.85, 11.23, -1.32], ["Si", -4.85, 11.22, 1.26], ["Si", -4.87, 8.05, 6.56], ["Si", -3.23, 16.02, -2.62], ["Si", -3.22, 9.59, 2.59], ["Si", -3.19, 9.57, 5.25], ["Si", -1.64, 11.23, -1.31], ["Si", -1.64, 11.23, 1.28], ["Si", -0.03, 16.0, -5.23], ["Si", 0.0, 15.99, -2.62], ["Si", -0.08, 9.67, 2.6], ["Si", -0.07, 9.64, 5.28], ["Si", 1.59, 11.22, -1.31], ["Si", 1.66, 11.13, 1.33], ["Si", 3.07, 16.03, -5.2], ["Si", 3.21, 16.02, -2.63], ["Si", 3.24, 9.58, 5.22], ["Si", 4.78, 11.25, -1.34], ["Si", 4.76, 11.16, 1.32], ["Si", 6.61, 16.02, -5.18], ["Si", 6.45, 16.02, -2.61], ["Si", -6.47, 12.85, 2.54], ["Si", -6.25, 12.74, 5.19], ["Si", -4.85, 14.45, -1.32], ["Si", -4.85, 14.44, 1.24], ["Si", -4.89, 17.71, -1.33], ["Si", -4.83, 17.63, 1.28], ["Si", -4.69, 11.07, 6.59], ["Si", -3.11, 19.17, -2.56], ["Si", -3.21, 12.85, 2.62], ["Si", -1.62, 14.41, -1.3], ["Si", -1.62, 14.42, 1.29], ["Si", -1.6, 17.58, -1.27], ["Si", -1.6, 17.61, 1.31], ["Si", -1.67, 11.24, 6.58], ["Si", -0.03, 19.16, -2.57], ["Si", -0.01, 12.79, 2.6], ["Si", -0.06, 12.74, 5.17], ["Si", 1.61, 14.41, -1.3], ["Si", 1.61, 14.39, 1.29], ["Si", 1.61, 17.61, -1.28], ["Si", 1.61, 17.59, 1.3], ["Si", 1.63, 11.21, 6.56], ["Si", 3.23, 19.19, -2.61], ["Si", 3.22, 12.76, 2.63], ["Si", 3.23, 12.81, 5.23], ["Si", 4.83, 14.4, -1.3], ["Si", 4.83, 14.39, 1.3], ["Si", 4.84, 17.6, -1.3], ["Si", -1.6, 7.98, -6.6], ["Si", 4.86, 11.2, 6.59], ["Si", 0.0, 9.6, -10.51], ["Si", 6.45, 12.82, 2.64], ["Si", 0.01, 3.2, -2.64], ["Si", -4.8, 14.62, 6.63], ["Si", -4.71, 14.46, 9.24], ["Si", -3.22, 16.04, 2.59], ["Si", -3.18, 16.01, 5.23], ["Si", -1.56, 20.83, -1.25], ["Si", -8.05, 11.22, -6.57], ["Si", -1.58, 14.4, 6.57], ["Si", -8.03, 4.83, 1.35], ["Si", 0.0, 16.02, 2.62], ["Si", -0.01, 16.03, 5.22], ["Si", -4.85, 11.21, -9.15], ["Si", -4.87, 11.24, -6.59], ["Si", -4.82, 4.8, 1.32], ["Si", -3.22, 6.4, -5.27], ["Si", -3.26, 6.34, -2.63], ["Si", -3.22, 19.22, 2.64], ["Si", -9.67, 9.61, -2.67], ["Si", -9.64, 6.43, 2.65], ["Si", -8.06, 14.45, -6.56], ["Si", -8.04, 8.03, -1.33], ["Si", -8.07, 8.06, 1.3], ["Si", -6.44, 9.62, -5.26], ["Si", -6.46, 9.63, -2.64], ["W", -9.65, 12.84, -7.87], ["W", -3.2, 3.19, 0.0], ["W", -1.6, 4.79, -3.96], ["W", 0.0, 6.4, -7.89], ["W", 0.01, 3.2, 0.0], ["W", -9.67, 9.62, -0.04], ["W", -6.44, 12.85, -7.85], ["W", -6.45, 6.45, 0.01], ["W", -4.84, 8.01, -3.95], ["W", -3.22, 9.61, -7.86], ["W", -3.22, 9.64, -5.23], ["W", -4.82, 4.82, 3.92], ["W", -3.23, 6.4, -0.02], ["W", -1.62, 7.99, -3.94], ["W", 0.0, 9.61, -7.89], ["W", -0.04, 12.81, -7.89], ["W", -0.01, 6.4, -0.01], ["W", 1.58, 8.02, -3.97], ["W", 3.2, 9.64, -7.87], ["W", 1.59, 4.84, 3.93], ["W", 3.13, 6.48, -0.12], ["W", 3.27, 6.9, 5.19], ["W", -8.05, 11.22, -3.95], ["W", -8.05, 8.0, 3.93], ["W", -6.45, 9.61, -0.01], ["W", -6.59, 9.86, 5.22], ["W", -4.86, 11.24, -3.93], ["W", -4.82, 8.01, 3.93], ["W", -3.23, 9.61, -0.03], ["W", -1.62, 11.23, -3.93], ["W", -1.66, 8.0, 3.92], ["W", -0.06, 9.63, -0.04], ["W", 1.58, 11.23, -3.95], ["W", 1.32, 8.03, 3.94], ["W", 3.22, 9.57, -0.01], ["W", 3.31, 9.12, 2.67], ["W", 4.8, 11.24, -3.95], ["W", -6.04, 12.8, 7.9], ["W", -6.46, 12.83, -0.05], ["W", -4.84, 14.42, -3.94], ["W", -4.82, 17.67, -3.92], ["W", -4.8, 11.15, 3.84], ["W", -3.24, 12.82, -0.01], ["W", -3.56, 12.96, 5.32], ["W", -1.63, 14.4, -3.94], ["W", -1.58, 17.56, -3.9], ["W", -1.66, 11.22, 3.94], ["W", -0.01, 12.8, 0.0], ["W", 1.57, 14.41, -3.92], ["W", 1.58, 17.64, -3.92], ["W", 1.59, 11.17, 3.93], ["W", 3.21, 12.81, -0.01], ["W", 4.83, 14.46, -3.93], ["W", 3.25, 9.62, 7.88], ["W", 4.85, 11.21, 3.96], ["W", -4.82, 17.6, 3.93], ["W", -4.88, 14.5, 3.79], ["W", -3.22, 16.02, -0.01], ["W", -3.07, 12.82, 7.98], ["W", -1.62, 14.42, 3.92], ["W", 0.0, 16.01, 0.0], ["W", -0.01, 12.74, 7.99], ["W", 1.59, 14.4, 3.93], ["W", -5.03, 4.66, -1.3], ["W", 3.23, 15.99, 0.0], ["W", -3.18, 19.21, 0.04], ["W", -3.16, 16.07, 7.9], ["W", -1.59, 17.62, 3.93], ["W", 0.0, 19.2, 0.02]]}, "notes_on_the_results": {"doubts": ["The perfect crystal has few or slow carriers, which so few k-points sample poorly, so with few or weak defects the value may be off severalfold."]}, "run_times": ["relaxations with the learned potential PET-MAD, and not DFT, 4 runs (189 atoms): 31 to 39 s each on 4 vCPUs (AMD EPYC).", "PBEsol relaxation, in VASP, 6 runs (189 atoms): 219 to 2,427 s each on 32 vCPUs (AMD EPYC, Intel Xeon).", "r²SCAN single point with optical matrix elements, in VASP, 6 runs (189 atoms): 702 to 1,988 s each on 32 vCPUs (AMD EPYC, Intel Xeon).", "PBEsol single point with optical matrix elements, in VASP, 6 runs (189 atoms): 388 to 1,191 s each on 32 vCPUs (AMD EPYC, Intel Xeon).", "LDA single point with optical matrix elements, in VASP, 6 runs (189 atoms): 657 to 1,308 s each on 32 vCPUs (AMD EPYC, Intel Xeon)."]}